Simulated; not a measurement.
{"formula": "MnV2(PO4)3", "space_group": "C2/c", "property": "electric field gradients and quadrupole couplings", "method": {"name": "r²SCAN+U (U = 1.7 eV on Mn and 1 eV on V)", "program": "dft", "known_error": "In our tests on 74 crystals, none a known magnet or with a U, 83 quadrupole couplings lay typically 10% from the measured ones, but small ones can be far off, and in four salts with nearly degenerate d orbitals Fe's Mössbauer splittings were mostly 1.6 to 3 times too large."}, "notes": ["The gradients are for atoms at rest. Vzz is the tensor's principal value of largest size. A coupling is the size of eQVzz/h, for the isotope's tabulated quadrupole moment Q (Stone, IAEA, INDC(NDS)-0833, 2021). A site's number counts its element's sites in the structure's order.", "The gradients are those of the magnetic state, whose order, uneven filling of the orbitals or slight distortion can give a site a gradient or an asymmetry that the structure's symmetry forbids. Where it makes a site's atoms differ, the largest is given. An NQR line leaves out the hyperfine field of that order, which would split it.", "The remaining notes are on the crystal's structure and ground state.", "The crystal's structure is within 0.1 Å of space group R-3c.", "r²SCAN+U can choose the wrong magnetic order, or give one to a crystal that really has none.", "With a U, an order of the d orbitals can distort a crystal far more than it really does."], "caution": "Some of these results are doubtful; see the notes after them.", "values": {"sites": {"Mn": {"Vzz_1e21_V_per_m2": -3.78, "asymmetry": 0.07, "isotope": "55Mn", "quadrupole_coupling_size_MHz": 30.1, "highest_NQR_line_MHz": 9.03}, "V": {"Vzz_1e21_V_per_m2": -7.83, "asymmetry": 0.26, "Vzz_axis": "at 66° to its shortest bond (to O)", "isotope": "51V", "quadrupole_coupling_size_MHz": 9.85, "highest_NQR_line_MHz": 2.1}, "P1": {"Vzz_1e21_V_per_m2": 0.77, "asymmetry": 0.49}, "P2": {"Vzz_1e21_V_per_m2": 0.81, "asymmetry": 0.84}, "O1": {"Vzz_1e21_V_per_m2": 9.87, "asymmetry": 0.13, "isotope": "17O", "quadrupole_coupling_size_MHz": 6.11, "highest_NQR_line_MHz": 1.83}, "O2": {"Vzz_1e21_V_per_m2": 9.83, "asymmetry": 0.07, "isotope": "17O", "quadrupole_coupling_size_MHz": 6.08, "highest_NQR_line_MHz": 1.82}, "O3": {"Vzz_1e21_V_per_m2": 9.24, "asymmetry": 0.56, "isotope": "17O", "quadrupole_coupling_size_MHz": 5.72, "highest_NQR_line_MHz": 1.63}, "O4": {"Vzz_1e21_V_per_m2": 9.91, "asymmetry": 0.1, "isotope": "17O", "quadrupole_coupling_size_MHz": 6.13, "highest_NQR_line_MHz": 1.84}, "O5": {"Vzz_1e21_V_per_m2": 9.42, "asymmetry": 0.59, "isotope": "17O", "quadrupole_coupling_size_MHz": 5.83, "highest_NQR_line_MHz": 1.65}, "O6": {"Vzz_1e21_V_per_m2": 9.32, "asymmetry": 0.57, "isotope": "17O", "quadrupole_coupling_size_MHz": 5.77, "highest_NQR_line_MHz": 1.64}}}, "structure": {"cell": {"a": 14.715, "b": 8.558, "c": 8.496, "beta": 125.02}, "sites": [["Mn", "4c", 0.25, 0.25, 0], ["V", "8f", 0.1065, 0.2492, 0.1417], ["P", "4e", 0, 0.5404, 0.25], ["P", "8f", 0.1458, 0.1052, 0.5404], ["O", "8f", 0.035, 0.154, 0.5017], ["O", "8f", 0.0617, 0.4424, 0.1909], ["O", "8f", 0.0882, 0.3522, 0.9144], ["O", "8f", 0.1571, 0.1549, 0.3802], ["O", "8f", 0.161, 0.0736, 0.0565], ["O", "8f", 0.2358, 0.1795, 0.7354]], "relaxed_in": "r²SCAN+U (U = 1.7 eV on Mn and 1 eV on V)", "starting_structure": "a calculated one from the Materials Project"}, "ground_state": {"method": "r²SCAN+U", "program": "dft", "energy_above_hull_meV_per_atom": 4, "magnetic_order": "ferrimagnetic", "kind_of_order_is_decided_in_this_method": false}, "notes_on_the_results": {"notes": ["By Löwdin's projections, V's d orbitals hold 3.11 electrons, and dxy + dx²−y² − (dxz + dyz)/2 − dz² is −0.51, with z along the axis of Vzz. These counts move charge from anions to cations, so they compare only between sites with like neighbours, and to about 0.03 electron. A positive imbalance makes Vzz more positive, but uneven p orbitals, which aren't counted, often outweigh it.", "At Mn, P1, P2, O1, O2, O3, O4, O5 and O6, a coarser mesh of k-points may change the gradient by up to a quarter, or by 0.04 × 10²¹ V/m² where it is small.", "Where the asymmetry is near 1, Vzz's sign and axis say little.", "The remaining notes are on the crystal's structure and ground state.", "The crystal's relaxation began in space group R-3c with 36 atoms in the primitive cell, and didn't keep that symmetry.", "The magnetic order is undecided, since the lowest states are too close to rank with confidence.", "The electrons with a U may settle in several states, and this is the lowest that a search found in this cell.", "The ground state's Fermi level lies about 0.6 eV above a gap of about 0.4 eV, with 4 electrons between them for every 36 atoms, and about 0.2 eV below a gap of about 0.5 eV, with 2 holes between them for every 36 atoms.", "The crystal comes out as a metal with its U, which suits insulators: a U favours moments, and an order of charges or orbitals that would open a gap can be missed."]}, "run_times": {"this_property": ["r²SCAN+U single point with electric field gradients, 2 runs (36 atoms, spin-polarised): 72 s (5×5×5 k-mesh) and 2.8 min (6×6×6 k-mesh) on 16 vCPUs (AMD EPYC).", "r²SCAN+U single point (36 atoms, 192 k-points, spin-polarised): 2.3 min on 16 vCPUs (AMD EPYC).", "Together these used 1.7 vCPU-hours."]}}